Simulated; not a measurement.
{"formula": "Zr3Au2Zn4", "space_group": "C2/m", "property": "electric field gradients and quadrupole couplings", "method": {"name": "r²SCAN", "program": "dft", "known_error": "These runs use the DFT code's usual PAW data, as the ground state did."}, "notes": ["The gradients are for atoms at rest. Vzz is the tensor's principal value of largest size. A coupling is the size of eQVzz/h, for the isotope's tabulated quadrupole moment Q (Stone, IAEA, INDC(NDS)-0833, 2021). A site's number counts its element's sites in the structure's order.", "Spin–orbit coupling is left out, which can move the gradients at and beside Au. In our tests it moved some heavy elements' by next to nothing, and Bi's in Bi₂Se₃ by over half.", "The gradients are those of the magnetic state, whose order, uneven filling of the orbitals or slight distortion can give a site a gradient or an asymmetry that the structure's symmetry forbids. Where it makes a site's atoms differ, the largest is given. An NQR line leaves out the hyperfine field of that order, which would split it."], "caution": "Some of these results are doubtful; see the notes after them.", "structure": {"cell": {"a": 9.799, "b": 4.491, "c": 8.349, "beta": 121.63}, "sites": [["Zr", "2a", 0, 0, 0], ["Zr", "4i", 0.335, 0, 0.3321], ["Au", "4i", 0.3878, 0, 0.7235], ["Zn", "4i", 0.0619, 0, 0.399], ["Zn", "4i", 0.2823, 0, 0.9545]], "relaxed_in": "r²SCAN", "starting_structure": "a calculated one from the Alexandria database"}, "values": {"sites": {"Zr1": {"Vzz_1e21_V_per_m2": 4.43, "asymmetry": 0.88, "isotope": "91Zr", "quadrupole_coupling_size_MHz": 18.8, "highest_NQR_line_MHz": 5.08}, "Zr2": {"Vzz_1e21_V_per_m2": -4.33, "asymmetry": 0.47, "isotope": "91Zr", "quadrupole_coupling_size_MHz": 18.4, "highest_NQR_line_MHz": 5.32}, "Au": {"Vzz_1e21_V_per_m2": 22.3, "asymmetry": 0.01, "Vzz_axis": "towards a neighbouring Zn", "isotope": "197Au", "quadrupole_coupling_size_MHz": 294, "highest_NQR_line_MHz": 147}, "Zn1": {"Vzz_1e21_V_per_m2": 6.75, "asymmetry": 0.19, "isotope": "67Zn", "quadrupole_coupling_size_MHz": 19.9, "highest_NQR_line_MHz": 5.93}, "Zn2": {"Vzz_1e21_V_per_m2": 6.58, "asymmetry": 0.25, "isotope": "67Zn", "quadrupole_coupling_size_MHz": 19.4, "highest_NQR_line_MHz": 5.75}}}, "ground_state": {"method": "r²SCAN", "program": "dft", "energy_above_hull_meV_per_atom": 29, "magnetic_order": "ferrimagnetic", "kind_of_order_is_decided_in_this_method": false}, "notes_on_the_results": {"notes": ["By Löwdin's projections in the DFT code, Au's d orbitals hold 9.59 electrons, and dxy + dx²−y² − (dxz + dyz)/2 − dz² is −0.04, with z along the axis of Vzz. These counts move charge from anions to cations, so they compare only between sites with like neighbours, and to about 0.03 electron. A positive imbalance makes Vzz more positive, but uneven p orbitals, which aren't counted, often outweigh it.", "The gradient at Au is less sure than the known error says. Those of linear gold(I) were 11 to 38% too small, and those of square-planar gold(III) up to 1.9 mm/s off, most of all where the measured one is near zero.", "At Zr1, Zr2, Zn1 and Zn2, a coarser mesh of k-points may change the gradient by up to a quarter, or by 0.04 × 10²¹ V/m² where it is small.", "Where the asymmetry is near 1, Vzz's sign and axis say little.", "The remaining notes are on the crystal's structure and ground state.", "The magnetic order is undecided, since the lowest states are too close to rank with confidence. DFT often gives a metal weak moments that the real one lacks, so this one's may not be real."]}, "run_times": {"this_property": ["r²SCAN single point with electric field gradients (9 atoms, 2,592 k-points, spin-polarised): 6.2 min on 16 vCPUs (Intel Xeon).", "r²SCAN single point with electric field gradients on a coarser k-mesh as a check (9 atoms, 1,176 k-points, spin-polarised): 2.2 min on 16 vCPUs (Intel Xeon).", "r²SCAN single point (9 atoms, 648 k-points, spin-polarised): 67 s on 16 vCPUs (AMD EPYC).", "Together these used 2.5 vCPU-hours."]}}